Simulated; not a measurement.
{"material": "Au(001) on VB(111) (CrB structure)", "family": "metal films on borides", "design": {"metal": "Au(001)", "substrate": "VB(111)"}, "interface": "Au(001) on VB(111) (CrB structure)", "metal_structure": "fcc", "model": "A clean film on a clean face, at 0 K. It is strained to a common cell with at least six of its atoms to a layer, and never to a smaller one or a multiple of that, even where the two lattices match, so it usually meets the face at many different sites. The work of adhesion is the work to part them, or twice the metal's surface energy if that is less. The contact angle follows from it by the Young–Dupré equation.", "method": "r²SCAN+rVV10 with PAW at 450 eV, in the DFT code. The learned potential PET-MAD searched for the face's reconstruction and the film's placing, and DFT relaxed the lowest that it found, with the ceramic's lower half held and the film's outer layers rigid. There is no dipole correction. Each material's crystal and surface energy, and an insulator's band edges, were calculated once beforehand, and aren't among this design's timed runs.", "check_against_measurements": {"summary": "The work of adhesion was compared with published wetting, mostly read at second hand (Samsonov 1973, Passerone 2006 and 2007, and others). Nearly all is of liquid drops, whose works were divided by 0.78, the median ratio of the liquids' measured tensions to the calculated surface energies. On 18 pairs, changes were 1.21 J/m² off, against 1.36 for predicting none. All 18 were calculated to wet fully, though 13 were measured at over 90°, perhaps on oxidised faces. Each value is then twice the metal's surface energy, whatever the substrate. With one disputed pair, Cu on TiB₂, the method is no better than predicting no change. The height is unchecked. Those pairs are all on TiB₂, ZrB₂ and HfB₂, so the other borides are unchecked, as are films of Sb, Bi and compounds.", "properties": {"work of adhesion": {"bar": "missed, with an error in a change of 1.21 J/m² where at most 0.45 was allowed, and 55% of signs right where 80% were needed", "least_change_taken_as_resolved": "1.3 J/m²"}}}, "work_of_adhesion_J_per_m2": 2.79, "work_to_part_J_per_m2": 3.0, "work_to_part_before_sides_relax_J_per_m2": 3.39, "work_to_part_by_PET_MAD_J_per_m2": 2.54, "contact_angle_degrees": 0, "metal_surface_energy_J_per_m2": 1.39, "ceramic_surface_energy_mean_of_both_faces_J_per_m2": 3.82, "first_layer_above_highest_ceramic_atom_angstrom": 1.78, "first_layer_to_nearest_ceramic_atom": {"Au–B": {"least_angstrom": 2.14, "mean_angstrom": 2.34}, "Au–V": {"least_angstrom": 2.51, "mean_angstrom": 2.67}}, "in_the_top_angstrom_of_a_cell_of_the_bare_face": "2 B and 2 V", "area_angstrom2": 52.4, "film_principal_strains": [0.0625, -0.0214], "angle_as_laid_between_film_shortest_in_plane_bond_and_face_shortest_repeat_degrees": 12.9, "k_mesh": [4, 3, 1], "crystals": ["VB is indexed in Cmcm, with a = 3.025 Å, b = 7.993 Å, c = 2.954 Å, as DFT relaxed it. It started from the Crystallography Open Database's entry 2107291, which PET-MAD relaxed first."], "structure_relaxed_by_PET_MAD": {"cell_angstrom": [[-5.344, -4.091, 0.0], [2.132, -8.181, 0.0], [0.0, 0.0, 28.038]], "elements": ["B", "B", "B", "V", "V", "V", "V", "V", "V", "B", "B", "B", "B", "B", "B", "V", "V", "V", "V", "V", "V", "B", "B", "B", "B", "B", "B", "V", "V", "V", "V", "V", "V", "B", "B", "B", "B", "B", "B", "V", "V", "V", "V", "V", "V", "B", "B", "B", "B", "B", "B", "V", "V", "V", "V", "V", "V", "B", "B", "B", "Au", "Au", "Au", "Au", "Au", "Au", "Au", "Au", "Au", "Au", "Au", "Au", "Au", "Au", "Au", "Au", "Au", "Au", "Au", "Au", "Au", "Au", "Au", "Au"], "positions_angstrom": [[0.031, -0.472, 5.5], [-2.111, -8.653, 5.5], [-1.04, -4.562, 5.5], [-2.165, -6.495, 5.672], [-1.094, -2.404, 5.672], [-3.236, -10.585, 5.672], [-4.233, -8.119, 6.098], [-3.163, -4.029, 6.098], [0.04, -8.119, 6.098], [-4.345, -5.905, 6.079], [-1.143, -9.995, 6.079], [-0.072, -5.905, 6.079], [0.078, -2.63, 7.49], [-2.063, -10.811, 7.49], [-0.992, -6.721, 7.49], [-0.032, -0.424, 7.68], [-2.174, -8.605, 7.68], [-1.103, -4.514, 7.68], [-3.171, -6.159, 8.067], [-2.1, -2.068, 8.067], [1.102, -6.159, 8.067], [1.004, -3.944, 8.267], [-3.27, -3.944, 8.267], [-0.067, -8.035, 8.267], [-4.208, -4.767, 9.541], [-1.005, -8.857, 9.541], [0.066, -4.767, 9.541], [-0.034, -2.555, 9.714], [-2.175, -10.736, 9.714], [-1.104, -6.646, 9.714], [-2.098, -4.196, 10.122], [1.104, -8.29, 10.138], [-3.169, -8.29, 10.136], [-3.273, -6.082, 10.297], [-2.193, -1.988, 10.303], [1.007, -6.084, 10.3], [-4.205, -6.896, 11.609], [-3.136, -2.806, 11.59], [0.069, -6.904, 11.601], [-4.308, -4.688, 11.772], [-1.091, -8.788, 11.792], [-0.02, -4.691, 11.776], [-2.099, -6.344, 12.153], [-1.024, -2.245, 12.202], [-3.165, -10.421, 12.185], [-2.204, -4.129, 12.324], [1.002, -8.219, 12.377], [-3.256, -8.21, 12.371], [-3.126, -4.955, 13.645], [0.093, -9.055, 13.731], [1.162, -4.951, 13.673], [-4.294, -6.832, 13.841], [-3.207, -2.767, 13.784], [-0.043, -6.825, 13.795], [0.04, -0.255, 14.193], [-2.082, -8.475, 14.236], [-1.035, -4.423, 14.093], [-2.173, -6.268, 14.279], [-1.073, -2.204, 14.43], [-3.233, -10.372, 14.335], [-2.858, -13.727, 16.441], [-2.222, -10.653, 16.231], [-5.337, -12.294, 16.17], [-2.374, -17.104, 16.012], [-0.3, -14.905, 16.368], [-4.988, -15.702, 16.303], [-4.957, -14.14, 18.548], [-3.558, -11.523, 18.471], [-2.084, -8.76, 18.377], [-3.808, -18.241, 18.358], [-2.433, -15.639, 18.459], [-1.007, -12.839, 18.408], [-2.976, -13.532, 20.488], [-1.55, -10.804, 20.488], [-5.468, -12.168, 20.488], [-1.91, -17.622, 20.488], [-0.484, -14.895, 20.488], [-4.402, -16.259, 20.488], [-4.935, -14.213, 22.538], [-3.509, -11.486, 22.538], [-2.083, -8.759, 22.538], [-3.869, -18.304, 22.538], [-2.443, -15.577, 22.538], [-1.017, -12.85, 22.538]]}, "structure_relaxed_by_DFT": {"cell_angstrom": [[-5.344, -4.091, 0.0], [2.132, -8.181, 0.0], [0.0, 0.0, 28.038]], "elements": ["B", "B", "B", "V", "V", "V", "V", "V", "V", "B", "B", "B", "B", "B", "B", "V", "V", "V", "V", "V", "V", "B", "B", "B", "B", "B", "B", "V", "V", "V", "V", "V", "V", "B", "B", "B", "B", "B", "B", "V", "V", "V", "V", "V", "V", "B", "B", "B", "B", "B", "B", "V", "V", "V", "V", "V", "V", "B", "B", "B", "Au", "Au", "Au", "Au", "Au", "Au", "Au", "Au", "Au", "Au", "Au", "Au", "Au", "Au", "Au", "Au", "Au", "Au", "Au", "Au", "Au", "Au", "Au", "Au"], "positions_angstrom": [[0.031, -0.472, 5.5], [-2.111, -8.653, 5.5], [-1.04, -4.562, 5.5], [-2.165, -6.495, 5.672], [-1.094, -2.404, 5.672], [-3.236, -10.585, 5.672], [-4.233, -8.119, 6.098], [-3.163, -4.029, 6.098], [0.04, -8.119, 6.098], [-4.345, -5.905, 6.079], [-1.143, -9.995, 6.079], [-0.072, -5.905, 6.079], [0.078, -2.63, 7.49], [-2.063, -10.811, 7.49], [-0.992, -6.721, 7.49], [-0.032, -0.424, 7.68], [-2.174, -8.605, 7.68], [-1.103, -4.514, 7.68], [-3.171, -6.159, 8.067], [-2.1, -2.068, 8.067], [1.102, -6.159, 8.067], [1.004, -3.944, 8.267], [-3.27, -3.944, 8.267], [-0.067, -8.035, 8.267], [-4.208, -4.767, 9.541], [-1.005, -8.857, 9.541], [0.066, -4.767, 9.541], [-0.034, -2.555, 9.714], [-2.175, -10.736, 9.714], [-1.104, -6.646, 9.714], [-2.095, -4.189, 10.114], [1.105, -8.287, 10.136], [-3.166, -8.284, 10.13], [-3.272, -6.076, 10.297], [-2.194, -1.982, 10.305], [1.008, -6.079, 10.3], [-4.203, -6.896, 11.592], [-3.136, -2.804, 11.571], [0.074, -6.901, 11.584], [-4.308, -4.683, 11.757], [-1.09, -8.778, 11.788], [-0.021, -4.683, 11.762], [-2.096, -6.336, 12.142], [-1.024, -2.232, 12.197], [-3.165, -10.412, 12.17], [-2.208, -4.121, 12.303], [1.004, -8.21, 12.371], [-3.257, -8.205, 12.355], [-3.125, -4.938, 13.634], [0.092, -9.037, 13.748], [1.153, -4.94, 13.675], [-4.292, -6.814, 13.793], [-3.203, -2.75, 13.746], [-0.044, -6.803, 13.76], [0.066, -0.224, 14.204], [-2.086, -8.453, 14.232], [-1.03, -4.402, 14.079], [-2.17, -6.252, 14.28], [-1.064, -2.187, 14.455], [-3.239, -10.357, 14.325], [-2.883, -13.784, 16.394], [-2.23, -10.579, 16.223], [-5.37, -12.327, 16.132], [-2.413, -17.074, 16.008], [-0.3, -14.917, 16.346], [-5.041, -15.774, 16.28], [-4.969, -14.139, 18.441], [-3.582, -11.547, 18.35], [-2.084, -8.749, 18.31], [-3.809, -18.216, 18.239], [-2.446, -15.644, 18.384], [-1.046, -12.854, 18.334], [-2.987, -13.531, 20.327], [-1.561, -10.804, 20.327], [-5.479, -12.168, 20.327], [-1.921, -17.622, 20.327], [-0.495, -14.895, 20.327], [-4.413, -16.258, 20.327], [-4.946, -14.213, 22.377], [-3.52, -11.486, 22.377], [-2.094, -8.759, 22.377], [-3.88, -18.304, 22.377], [-2.454, -15.577, 22.377], [-1.028, -12.85, 22.377]]}, "work_of_adhesion_is_capped": "The calculated work to part is larger than the metal's own work of cohesion, so the work of adhesion is the latter. The work to part is the interface's, and a margin of under about 0.1 J/m² doesn't settle which would break first.", "run_times": ["search of a film's placings with PET-MAD (84 atoms): 50 s on 16 vCPUs (AMD EPYC).", "r²SCAN+rVV10 relaxation of a slab, 5 runs (24 to 84 atoms): 30 to 176 s each on 16 vCPUs (AMD EPYC)."]}